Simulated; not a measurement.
{"formula": "Zn2SeS", "space_group": "P-4m2", "property": "point defect", "of": {"defect": "F on Se's site"}, "method": {"name": "DD-RSH-CAM supercell at one k-point, with the atoms held where r²SCAN left them after a search in PBEsol, and corrected for its size", "program": "VASP 6.6.1, with our DFT code for the band gap and the permittivities, and pydefect 0.10.1 for the correction", "known_error": "Seventeen donors' levels were 0.19 eV from measured ones on average, but the six deeper than 0.1 eV were 0.4 off and the worst 1.7."}, "notes": ["Charges from +1 to −1 were calculated, in a supercell of 48 atoms whose images lie 10.3 Å apart. There, at one mean-value k-point, away from Γ, VASP relaxed ten defect structures with PBEsol, and then, with r²SCAN, the best at each charge that the defect held. A relaxation stops, often at its first step in the second functional, once it is predicted to gain under 4 meV more in the first or 8 meV in the second, and that gain is counted. One that runs out of steps may have up to 50 meV left. The size correction (after Kumagai and Oba) uses a static permittivity of 9.0.", "VASP then ran DD-RSH-CAM on four of the defect's structures and on the perfect cell, with the atoms held. Those are the states that were stable in r²SCAN or might become so, and the hybrid hasn't tested any other charge. The valence-band top is the perfect cell's highest level, moved by r²SCAN's step from its k-point to the true top, and the gap of 3.4 eV is DD-RSH-CAM's by our DFT code. DD-RSH-CAM's share of exact exchange falls from 100% at short range to 17% at long range, which is the inverse of the crystal's electronic permittivity, and is half way between at 0.4 Å.", "Only the nearest neighbours are listed, so longer bonds may be left out.", "The remaining notes are on the crystal's structure and ground state.", "The gap in r²SCAN is typically 20 to 30% too narrow, by our tests."], "structure": {"cell": {"a": 3.909, "c": 5.527}, "sites": [["Zn", "2g", 0, 0.5, 0.2629], ["Se", "1a", 0, 0, 0], ["S", "1c", 0.5, 0.5, 0.5]], "relaxed_in": "r²SCAN", "starting_structure": "a calculated one from the Materials Project"}, "values": {"host_band_gap_eV": 3.38, "stable_charges": [1, -1], "transition_levels": [{"charges": "+1/-1", "above_valence_band_eV": 2.52, "below_conduction_band_eV": 0.86}]}, "ground_state": {"method": "r²SCAN", "program": "our DFT code", "energy_above_hull_meV_per_atom": 10, "magnetic_order": "none"}, "notes_on_the_results": {"notes": ["As the Fermi level rises through the gap, the defect's charge goes from +1 to −1. (+1/−1) lies 2.52 eV above the valence-band top and 0.86 eV below the conduction-band bottom. It takes more than one electron at once (negative U), and there the charge 0 lies 0.27 eV higher.", "Counting from the valence-band top, the study from r²SCAN's energies, in HSE06's gap of 2.8 eV, has (+1/−1) at 2.00 eV. That puts (+1/−1) 0.75 eV below HSE06's conduction-band bottom.", "At a charge of +1, it has 2 Zn at 2.00 Å, where Se had 4 Zn at 2.44 Å (of which 2 Zn are now 3.25 to 3.33 Å away), and lies 0.7 Å off the site. At a charge of −1, it has 2 Zn at 1.97 Å, where Se had 4 Zn at 2.44 Å (of which 2 Zn are now 2.95 Å away), and lies 1.2 Å off the site, and 2 Zn atoms have moved 0.7 Å towards the defect's site."]}, "run_times": {"this_property": ["Our DFT code, r²SCAN DFPT permittivity and Born charges with their ground state (4 atoms, 245 k-points, further k-points of its own for the field's response): 27 s on 4 vCPUs (AMD EPYC).", "Our DFT code, RPA@r²SCAN dielectric matrix at one q-point with its ground state (4 atoms, 4 k-points, 758 empty bands, 150 eV screening cutoff): 7 s on 4 vCPUs (AMD EPYC).", "Our DFT code, DD-RSH-CAM single point (4 atoms, 108 k-points): 12 s on 16 vCPUs (Intel Xeon).", "Our DFT code, r²SCAN single point (4 atoms, 96 k-points): 10 s on 4 vCPUs (AMD EPYC 7R43).", "Our DFT code, HSE06 single point (4 atoms, 108 k-points): 9 s on 16 vCPUs (Intel Xeon).", "Our DFT code, r²SCAN single point with band energies (4 atoms, 216 k-points, bands at 4 k-points): 4 s on 4 vCPUs (AMD EPYC 9R45).", "Our DFT code, r²SCAN DFPT Γ-point phonons, permittivity and Born charges with their ground state (4 atoms, 245 k-points, further k-points of its own for the field's response): 20 s on 4 vCPUs (AMD EPYC 9R45).", "pydefect, finite-size charge corrections, 14 runs: 2 to 3 s each on 4 vCPUs, summing to 32 s.", "Its runs, timed or not, include those on the perfect crystal, and the semilocal search for the defect's structures."]}}